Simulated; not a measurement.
{"formula": "Pr2NiO4", "space_group": "Cmce", "property": "magnetic ordering temperature, exchange couplings and magnons", "method": {"name": "r²SCAN linear response, with a classical Monte Carlo", "program": "Our DFT code and UppASD 6.0.2", "known_error": "On insulators it came within a fifth of the measured ordering temperature for 10 of 16 in our first test, but within a quarter for only 3 of 11 in a second, where it gave 0.5 to 5 times the measured one."}, "notes": ["These values belong to the calculated collinear order, which may well not be the real one, and another order would have others.", "The spins are turned slightly, with all the electrons free to relax, and the energy is mapped on E = −Σ J e·e over pairs of unit vectors, so a positive J favours parallel spins.", "The response is on a k-mesh of 135 points, with 152 empty bands and a smearing of 0.05 eV.", "The response leaves out the U with which the crystal was relaxed.", "The Curie–Weiss temperature is much rougher than an ordering temperature, and can have the wrong sign where couplings compete.", "A coupling's neighbours are the number of such pairs that an atom of its first site has, on average.", "With the same couplings, quantum spins S would have mean-field and Curie–Weiss temperatures (S + 1)/S times as large as these classical ones.", "For Cr, Mn, Fe and Ni, r²SCAN's couplings are about 1.1 to 1.7 times too strong (judging by Alaei et al., arXiv:2504.15764). Classical spins order too low, which partly hides that in the temperature.", "The remaining notes are on the crystal's structure and ground state.", "Pr is calculated as trivalent, with its 4f electrons held in the core, so their moment and levels are left out. Its PAW file is pslibrary's, regenerated with an added f projector that was set by agreement with VASP.", "Pr's filled 4f level can really lie above the anions' bands, and narrow the gap greatly.", "In our tests on oxides of divalent Mn or Ni, the gap in r²SCAN with a U was mostly too narrow, by up to 1.8 eV.", "r²SCAN+U can choose the wrong magnetic order, or give one to a crystal that really has none."], "caution": "Some of these results are doubtful; see the notes after them.", "values": {"neel_temperature_without_4f_moments_K": 239, "mean_field_temperature_without_4f_moments_K": 539, "curie_weiss_temperature_without_4f_moments_K": -495, "model_keeps_the_order": true, "magnon_bandwidth_meV": null, "mean_spins_with_what_they_induce_μB": {"Ni": 1.82}, "chief_couplings": [{"pair": "Ni–Ni", "distance_Å": 3.9, "neighbours": 4, "spins": "opposed", "J_meV": -33.3}, {"pair": "Ni–Ni", "distance_Å": 5.61, "neighbours": 2, "spins": "parallel", "J_meV": 0.34}, {"pair": "Ni–Ni", "distance_Å": 6.77, "neighbours": 4, "spins": "opposed", "J_meV": 0.05}, {"pair": "Ni–Ni", "distance_Å": 7.79, "neighbours": 4, "spins": "parallel", "J_meV": 1.3}]}, "structure": {"cell": {"a": 5.401, "b": 12.328, "c": 5.614}, "sites": [["Pr", "8f", 0, 0.1362, 0.4849], ["Ni", "4a", 0, 0, 0], ["O", "8e", 0.25, 0.4849, 0.25], ["O", "8f", 0, 0.1775, 0.0576]], "relaxed_in": "r²SCAN+U (U = 2.4 eV on Ni)", "starting_structure": "a measured one from the Crystallography Open Database"}, "measured": ["The measured magnetic order of its Ni atoms is antiferromagnetic, at 155 K, by neutron diffraction, on a powder (Fernandezdiaz et al., Zeitschrift für Physik B Condensed Matter, 1991).", "The measured Néel temperature of its Ni atoms is about 325 K, by neutron diffraction and magnetisation, on a powder (Fernandezdiaz et al., Zeitschrift für Physik B Condensed Matter, 1991).", "A real order can be non-collinear, or repeat over a longer distance than any of the few arrangements that are calculated."], "ground_state": {"method": "r²SCAN+U", "program": "our DFT code", "energy_above_hull_meV_per_atom": 11, "magnetic_order_without_4f_moments": "antiferromagnetic"}, "notes_on_the_results": {"notes": ["In this calculation it is an insulator. The 4f spins of Pr are left out, since those electrons are held in the core. So these results are for the other spins alone. In the real crystal the 4f spins couple to those, which can change the order, its temperature and its magnons, most where the other spins' own couplings are weak.", "All of one atom's couplings add up to: Ni +139 meV. In such a sum each counts as positive where it favours this order. The model fades them out between 7 and 14 Å, and each sum is of the faded ones, though the chief couplings are given whole. In the model, parallel spins lie 133 meV per spin above this order, with the structure held.", "Cooled in UppASD, the model ends in a spiral or canted state, 0.13 meV per spin below this order. That gain is only 0.2% of the cooled state's energy. In that state the Ni–Ni pairs at 6.73 Å that are parallel in this order have a mean cosine of −0.82, and the Ni–Ni pairs at 6.77 Å that are opposed in this order have a mean cosine of +0.82. It differs only in how its layers are stacked, so it counts as the same.", "In one direction its order has next to no stiffness, since its layers or chains are hardly coupled or since couplings cancel, and a lone layer or chain of such spins never quite orders. So the Monte Carlo's figure is only an estimate: the temperature at which the order spreads across the finite sample that was simulated, or across one of its layers. Whether and where the real crystal orders would depend on its anisotropy and on quantum fluctuations, which are left out.", "Since this order isn't stable in the model, it has no magnons."]}, "run_times": {"this_property": ["Our DFT code, r²SCAN single point (14 atoms, 96 k-points, spin-polarised, light settings): 13 s on 4 vCPUs (AMD EPYC).", "Our DFT code, r²SCAN single point with exchange couplings (14 atoms, 135 k-points, spin-polarised): 2.8 min on 16 vCPUs (AMD EPYC).", "UppASD, classical Heisenberg Monte Carlo temperature scan with the model's ground state (2 spins and 122 couplings per cell, supercells of some thousands of spins): 54 s on 16 vCPUs (AMD EPYC).", "Together these used 60 vCPU-minutes."]}}